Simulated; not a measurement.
{"formula": "ScHfFeIr", "space_group": "F-43m", "property": "core-level shift in X-ray photoemission", "of": {"line": "Ir 4f", "reference": "iridium, in space group 225"}, "method": {"name": "r²SCAN without spin–orbit coupling, with a core electron lifted to the Fermi level on one atom in a supercell of 32 atoms, and the valence electrons relaxed (ΔSCF). Our own script subtracts the reference crystal's result", "program": "VASP 6.6.1", "known_error": "Our only tests on magnets were ten lines of Fe, Co, Ni, NiO, Co₃Sn₂S₂, CuBi₂O₄ and VN (to which r²SCAN gives moments), of which divalent Cu's lay 1.5 eV below the measured one, and the others from 0.7 below to 0.4 above, while in ionic oxides without moments most lines were about 1 eV too high."}, "notes": ["A positive shift is a higher binding energy than the reference's. The initial-state part is from the level's depth in the ground state, and the screening part is positive where the hole is screened less well than in the reference. Satellites, vibrations and surfaces are left out.", "The level's depth is from the crystal's own cell, and the screening part from two runs of the supercell with the same settings, with the hole and without. There the hole's atom is a species of its own, and the others may have softer PAW files.", "The reference was calculated at its measured structure.", "The remaining notes are on the crystal's structure and ground state.", "r²SCAN puts the magnetic metals Cr, Fe and Co too low in energy beside many of their compounds, so one that has been made can seem unstable, most of all where that element is among its competing phases.", "r²SCAN can give a metal moments that are too large, or that the real one lacks, and can choose the wrong order."], "caution": "Some of these results are doubtful; see the notes after them.", "structure": {"cell": {"a": 6.383}, "sites": [["Sc", "4a", 0, 0, 0], ["Hf", "4b", 0.5, 0.5, 0.5], ["Fe", "4c", 0.25, 0.25, 0.25], ["Ir", "4d", 0.75, 0.75, 0.75]], "relaxed_in": "r²SCAN", "starting_structure": "a calculated one from the Alexandria database"}, "values": {"binding_energy_shift_eV": null, "counted_from": "the Fermi level", "reference_counted_from": "the Fermi level"}, "ground_state": {"method": "r²SCAN", "program": "our DFT code", "energy_above_hull_meV_per_atom": 86, "magnetic_order": "antiferromagnetic"}, "notes_on_the_results": {"notes": ["Without any hole, VASP's electrons ended with other moments, and so not in the crystal's own state. These numbers are that other state's, and aren't counted as this crystal's values.", "These are the figures that aren't counted. Ir: 60.85 eV, which is 0.05 higher than in iridium: −0.26 from the level's depth in the ground state, and +0.32 from the screening of the hole.", "The spins were started in the crystal's antiferromagnetic order. The reference, iridium, is calculated with no moments allowed, so any shift includes what the moments themselves do.", "The remaining notes are on the crystal's structure and ground state.", "In its magnetic order, a distortion strains the crystal by up to 0.5%, which is averaged out in the structure that is given."]}, "run_times": {"this_property": ["VASP, r²SCAN ground state with its core levels, 2 runs: 13 s (1 atom, 24×24×24 k-mesh) and 13 min (8 atoms, 640 k-points, spin-polarised) on 16 vCPUs (AMD EPYC).", "VASP, r²SCAN ΔSCF core-level binding energy from a ground state and a core-hole run, 2 runs: 4.0 min (27 atoms, 4×4×4 k-mesh) and 50 min (32 atoms, 75 k-points, spin-polarised) on 16 vCPUs (Intel Xeon).", "Together these used 18 vCPU-hours.", "Its runs, timed or not, include those on its reference."]}}